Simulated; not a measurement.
{"formula": "CaRhZnGa2", "space_group": "I-4m2", "property": "optical response and colour of a metal", "method": {"name": "r²SCAN", "program": "dft", "known_error": "In our tests on 21 metals, its reflectance near 633 nm missed the measured one by 4 percentage points in the median, but by 19 to 28 in copper, TiN and AuAl₂, and in an earlier test by 38 in VN."}, "notes": ["The spectrum is that of independent particles, without local fields or spin–orbit coupling. The free electrons' damping isn't calculated, but taken as 0.1 eV. The transitions between bands are smeared by 0.1 eV, and their lifetimes, which would smooth peaks and dips, are left out.", "A reflectance is a flat surface's at normal incidence, and the colour is that of its mirror reflection in daylight. They and ε are means over polarisations. The film is free-standing and has that mean ε, and the sunlight is AM1.5G. The sphere is far smaller than the wavelength, and a value for a range is a mean over photon energy.", "The lowest plasmon is taken as the first energy at which ε₁ rises through zero with an ε₂ under 2, or under 5 if that zero is sharp. The strongest peak of energy loss can lie far higher. Over 8 eV ε₁ often grazes zero, so the plasmon can be many eV wide, and another zero could have counted. Its energy hasn't been tested against measurement."], "values": {"unscreened_plasma_energy_of_free_electrons_eV": 5.48, "least_unscreened_plasma_energy_over_polarisations_eV": 4.78, "polarisation_of_plasmon_and_onset": "across c", "lowest_plasmon_eV": 13.71, "interband_onset_eV": null, "reflectance_percent": {"450 nm": 42, "550 nm": 58, "633 nm": 60, "650 nm": 62}, "permittivity_at_633_nm": {"ε1": -6.7, "ε2": 10}, "interband_ε2": {"0.5 eV": 113, "0.75 eV": 49, "1 eV": 28, "1.25 eV": 16, "1.5 eV": 13, "2 eV": 9.9, "3 eV": 8.8, "5 eV": 5.3}, "plasmonic_quality_−ε1/ε2_at_633_nm": 0.66, "colour_CIELAB": {"L*": 80, "a*": -1, "b*": 14, "C*": 14}, "sunlight_absorbed_by_an_opaque_piece_percent": 33, "daylight_through_a_10_nm_film_percent": 42, "width_of_hyperbolic_range_eV": 0.0, "absorption_of_a_small_sphere_in_water_um2_per_um3": {"400 to 700 nm": 28, "700 to 1350 nm": 4.9}, "mean_interband_ε2_from_800_to_2500_nm": 37}, "structure": {"cell": {"a": 4.122, "c": 10.741}, "sites": [["Ca", "2a", 0, 0, 0], ["Rh", "2c", 0, 0.5, 0.25], ["Zn", "2d", 0, 0.5, 0.75], ["Ga", "4e", 0, 0, 0.3812]], "relaxed_in": "r²SCAN", "starting_structure": "a calculated one from the Open Quantum Materials Database"}, "ground_state": {"method": "r²SCAN", "program": "dft", "energy_above_hull_meV_per_atom": 75, "magnetic_order": "none"}, "notes_on_the_results": {"notes": ["The free electrons' plasma energy is 5.48 eV (5.8 across c and 4.8 along c). The plasmon is given for light polarised across c, where the crystal conducts best. That polarisation's ε₁ first rises through zero at 4.27 eV, but with an ε₂ of 4.7 that is too damped to count as a plasmon. With such a loss a zero counts only if its width is under a fifth of its energy, and this one's width is 1.38 eV. The lowest zero that is sharp, or has little loss, is the plasmon at 13.71 eV.", "Up to 8 eV, the mean ε₂ of the transitions between bands has local peaks of 116 at 0.5 eV, 9.2 at 3.2 eV and 7.2 at 5.6 eV. For light polarised across c, the ε₂ of the transitions between bands is already over 1 at 0.3 eV, the lowest energy that is looked at, so no onset is given. A clear window, in which it stays under 1 just above the plasmon, is looked for only where the plasmon lies under 5 eV.", "At 633 nm, depending on the polarisation, it reflects 63% across c and 55% along c, a contrast of 8 points.", "The absorption of a small sphere of it in water has no strong, clear peak between 0.5 and 5 eV, but rises to 69 μm² per μm³ by 5 eV. The sphere's plasmon needs ε₁ near −3.5 and a small ε₂.", "From 4.27 eV to 5.09 eV, ε₁ is negative for one polarisation and positive for another, and that is the widest of several such stretches. But to count as hyperbolic it has to be larger in size than ε₂ in both, and no such range is 0.05 eV wide. Within that stretch it comes nearest at 4.44 eV, where ε is 0.72 + 5.3i across c and −1.5 + 7.6i along c."]}, "run_times": {"this_property": ["r²SCAN single point with independent-particle optics (5 atoms, 800 k-points, 400-point k-mesh for the optics, 73 bands, k·p interpolation between the k-points): 33 s on 4 vCPUs (AMD EPYC)."]}}